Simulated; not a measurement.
{"capacitor": "A film of wurtzite Al₀.₆₇Sc₀.₃₃N (0001), 8 cation planes thick, at the polar bulk's lattice, between Ti-ended TiN(111) electrodes, with Ta in place of the metal of the electrode's first plane at the top face", "model": "It's a periodic stack at 0 K, which starts as one domain with abrupt, coherent interfaces, though the search may move their outermost anions. One slab of the electrode joins the film's top to the next image's bottom, which shorts the capacitor. The cell's area is 27.6 Å², each plane has 3 of the film's cations, and the electrodes are strained onto it. The alloy is one ordered arrangement, with the same composition in every layer, and its rarer cations in zigzag chains of neighbours across the film, so its gap can differ from a random alloy's. Unless a change is named, the film starts stoichiometric, in whole bilayers. Polarisation is counted from the flat, layered form's, so it points to the metal-polar face.", "method": "Plane-wave PAW DFT in VASP 6.6.1 at 520 eV, with 6 irreducible k-points, Gaussian smearing of 0.15 eV and no spin. For each face the learned potential PET-MAD proposed structures, from a basin-hopping search of the registry and the outermost atoms' places, at one orientation of the electrode. Where it found several low ones, they were ranked by three DFT steps each, in a film of 6 cation planes whose middle was held as in the bulk. The whole stack's atoms and its third cell vector were then relaxed in r²SCAN+rVV10, with PET-MAD proposing the steps. Every other method is a single point on that structure. A barrier is the distance from the Fermi level to the film's band edge, extrapolated to its outermost cations along the straight line of the electrostatic potential at its middle's atoms, whose slope is the field. In a polar (001) fluorite that line is fitted with a tail from each face, which falls to 31% a plane, so its field is the one that the middle would have without the faces' distortions. r²SCAN+rVV10's edges are those of a crystal that repeats the film's middle, on a Γ-centred mesh and without spin–orbit coupling. Each other method's edges are those, moved by its difference from r²SCAN+rVV10 in the bulk. r²SCAN+rVV10, PBEsol, LDA and RPBE, whose gaps are too small, are each self-consistent in the whole stack, as is TASK, whose gap is wider. The values with HSE06's edges keep r²SCAN+rVV10's potential and Fermi level in the stack. The polarisation is the Berry phase of the crystal that repeats the middle, and the displacement field adds the electrons' response to the film's field, by PBEsol's optical permittivity. A layer's offset is null where it lacks a fifth or more of the bulk's anions. A contact is a pair within 1.2 times the sum of its covalent radii, and isn't a bond where anions lie between two metals.", "known_errors": "These ideal interfaces miss our marks against measured ones, which are rough, oxidised and full of defects. Our 52 barriers with HSE06's edges are a mean of 0.6 eV (28%) off, counting three that we couldn't calculate as wholly wrong, and their changes between electrodes 0.47 eV (94%), with 71% of signs right. In GaN the Fermi level always came out too near the valence band, by up to 1.2 eV. In our own tests, HSE06 in the whole stack differed from its edges alone by a mean of 0.15 eV, and by up to 0.7 (25%). An electrode twice as thick moved two stacks' barriers by up to 0.07 eV (3%), and Quantum ESPRESSO matched VASP's PBEsol barriers to a mean of 0.01 eV (under 1%). The barriers' changes on switching also miss our mark. Eight are a mean of 0.7 eV (130%) from measured ones, which is worse than guessing no change. SrRuO₃'s screening length on BaTiO₃ is 2.1 and 3.4 times two measured ones. An electrode twice as thick moved two stacks' changes by 0.05 eV (14 and 10%). The four built-in voltages that we checked against measurements were a mean of 1.3 V (about 190%) off, and two had the wrong sign. These energies have no measured values to be checked against. Faces of nearly the same energy can have very different barriers, and the search can miss a lower one. Between HfO₂, Hf₀.₅Zr₀.₅O₂ and ZrO₂ on one electrode, beyond the usual shift between those films, 30% of the barriers differed by over 0.25 eV (14% of their mean), and the worst by 2.5 eV, which can reverse the change on switching. So such a difference may come from the face that was found, and not from the film or electrode.", "numerical_checks": {"polarised_upwards": "The relaxation took 5 DFT points, and left a largest force of 0.020 eV/Å. A single point with spin ended with no moment over 0.05 µB. A finer k-mesh moves PBEsol's barriers by up to 0.014 eV (0.5% of its gap), and the voltage across the film from 0.820 to 0.845 V (by 3%).", "polarised_downwards": "The relaxation took 5 DFT points, and left a largest force of 0.017 eV/Å. A single point with spin ended with no moment over 0.05 µB. A finer k-mesh moves PBEsol's barriers by up to 0.027 eV (1.0% of its gap), and the voltage across the film from -0.926 to -0.907 V (by 2%)."}, "doubts": ["The electrode is strained by up to 5.6%."], "the_film's_bulk": {"lattice": "stress-free", "atoms_in_its_cell": 12, "that_cell's_r²SCAN+rVV10_edges_A": [5.636, 5.657, 4.96], "angles_deg": [90.0, 90.0, 119.9], "gaps_eV": {"r²SCAN+rVV10": 3.28, "PBEsol": 2.8, "LDA": 2.75, "RPBE": 2.94, "TASK": 3.93, "HSE06": 4.2}, "the_polar_phase's_r²SCAN+rVV10_polarisation_across_the_film_uC_per_cm2": 106.3, "its_PBEsol_optical_permittivity": 5.7}, "the_electrodes": {"crystal": "rock-salt TiN", "face": "Ti-ended TiN(111)", "r²SCAN+rVV10_bulk_a_b_c_A": [4.222, 4.222, 4.222], "principal_strains_to_fit_the_film_percent": [-5.1, -5.6], "atomic_planes": 7, "atoms_in_its_first_plane": {"Ti": 4}}, "on_switching": {"about": "Each polarity has its own lowest interfaces, so these include any change in their bonding or registry, which a real electrode may not follow. The effective screening length is ε₀ times the barrier's change over the displacement field's, and is negative where that bonding outweighs the imperfect screening.", "the_bottom_electrode": {"electron_barrier_with_the_polarisation_pointing_away_less_towards_it_eV": {"r²SCAN+rVV10": -1.05, "PBEsol": -0.94, "LDA": -0.91, "RPBE": -0.97, "TASK": -1.16, "the_methods_agree_in_sign": "yes", "PBEsol_on_a_finer_k-mesh": -0.96}, "r²SCAN+rVV10_effective_screening_length_A": -0.041}, "the_top_electrode": {"electron_barrier_with_the_polarisation_pointing_away_less_towards_it_eV": {"r²SCAN+rVV10": -0.83, "PBEsol": -0.81, "LDA": -0.8, "RPBE": -0.83, "TASK": -0.87, "the_methods_agree_in_sign": "yes", "PBEsol_on_a_finer_k-mesh": -0.79}, "r²SCAN+rVV10_effective_screening_length_A": -0.032}, "built-in_voltage_as_the_top's_electron_barrier_less_the_bottom's_interpolated_to_no_displacement_field_V": {"r²SCAN+rVV10": -0.06, "PBEsol": -0.05, "LDA": -0.04, "RPBE": -0.05, "TASK": -0.05, "the_methods_agree_in_sign": "too close to tell"}, "mean_of_the_two_electron_barriers_upwards_less_downwards_eV": {"r²SCAN+rVV10": -0.11, "PBEsol": -0.07, "LDA": -0.06, "RPBE": -0.07, "TASK": -0.15, "the_methods_agree_in_sign": "yes"}, "energy_polarised_upwards_less_downwards_J_per_m2": {"r²SCAN+rVV10": -0.83, "PBEsol": -0.76, "LDA": -0.82, "RPBE": -0.71, "the_methods_agree_in_sign": "yes", "PBEsol_on_a_finer_k-mesh": -0.78}, "r²SCAN+rVV10_voltage_on_the_top_electrode_that_would_make_both_equally_stable_to_first_order_V": 0.36}, "what_the_change_does": {"about": "These are against the same capacitor with no change. The changed face was searched afresh, so they include any change in its reconstruction or registry, which can outweigh a small change's own effect.", "without_the_change": "It stays polar, with 106% of the bulk's polarisation across its middle.", "polarised_upwards": {"outcome": "It stays polar, with 105% of the bulk's polarisation across its middle.", "shift_of_the_top's_electron_barrier_eV": {"r²SCAN+rVV10": -0.23, "PBEsol": -0.18, "LDA": -0.17, "RPBE": -0.19, "TASK": -0.24, "the_methods_agree_in_sign": "yes"}}, "polarised_downwards": {"outcome": "It stays polar, with 106% of the bulk's polarisation across its middle.", "shift_of_the_top's_electron_barrier_eV": {"r²SCAN+rVV10": -0.02, "PBEsol": -0.04, "LDA": -0.05, "RPBE": -0.04, "TASK": 0.01, "the_methods_agree_in_sign": "too close to tell"}}}, "polarised_upwards": {"outcome": "It stays polar, with 105% of the bulk's polarisation across its middle.", "between_the_outermost_cation_planes_A": 17.44, "barriers_at_the_bottom_and_top_eV": {"HSE06's edges on r²SCAN+rVV10's line-up": {"for_electrons": [1.01, 1.89], "for_holes": [3.27, 2.39]}, "r²SCAN+rVV10": {"for_electrons": [0.68, 1.56], "for_holes": [2.69, 1.81]}, "PBEsol": {"for_electrons": [0.51, 1.33], "for_holes": [2.38, 1.56]}, "LDA": {"for_electrons": [0.48, 1.28], "for_holes": [2.36, 1.55]}, "RPBE": {"for_electrons": [0.59, 1.43], "for_holes": [2.44, 1.6]}, "TASK": {"for_electrons": [0.92, 1.87], "for_holes": [3.09, 2.14]}, "PBEsol_on_a_finer_k-mesh": {"for_electrons": [0.49, 1.34], "for_holes": [2.39, 1.54]}}, "upward_field_in_the_film_MV_per_cm": {"r²SCAN+rVV10": 5.0, "PBEsol": 4.7, "LDA": 4.6, "RPBE": 4.8, "TASK": 5.5}, "r²SCAN+rVV10_in_the_middle": {"upward_polarisation_of_its_structure_at_no_field_uC_per_cm2": 111.1, "upward_displacement_field_uC_per_cm2": 113.7, "strain_across_the_film_percent": 0.6}, "r²SCAN+rVV10_cation_planes_from_the_bottom": {"height_A": [0.0, 2.47, 4.95, 7.45, 9.95, 12.44, 14.92, 17.44], "cations'_offset_above_their_layer's_anions_A": [0.63, 0.52, 0.53, 0.53, 0.53, 0.53, 0.52, 0.57], "that_offset_in_the_bulk_A": [0.5, 0.5, 0.5, 0.5, 0.5, 0.5, 0.5, 0.5], "states_at_the_Fermi_level_per_eV_and_cation": [0.09, 0.011, 0.0015, 0.00018, 0.00017, 0.00073, 0.0072, 0.023], "cations'_mean_Bader_charge_e": [2.14, 2.23, 2.23, 2.23, 2.23, 2.23, 2.22, 2.04]}, "r²SCAN+rVV10_interfaces": {"bottom": {"outermost_cations_to_the_electrode's_first_plane_A": 2.46, "that_plane's_buckling_A": 0.07, "outermost_non-metals'_heights_beyond_those_cations_A": {"N": [0.2, 0.83, 0.87]}, "contacts_from_the_film_to_the_electrode": [{"pair": "N–Ti", "per_nm2": 25.3, "shortest_and_mean_A": [2.22, 2.29]}, {"pair": "Al–Ti", "per_nm2": 14.5, "shortest_and_mean_A": [2.62, 2.86]}, {"pair": "Sc–Ti", "per_nm2": 14.5, "shortest_and_mean_A": [2.69, 3.18]}], "Bader_charge_of_the_electrode's_nearer_half_e_per_nm2": 5.76, "outermost_non-metals'_mean_Bader_charges_e": {"N": -2.18}, "search": "Of 192 structures relaxed on PET-MAD, no other was distinct and low enough to try in DFT."}, "top": {"outermost_cations_to_the_electrode's_first_plane_A": 2.68, "that_plane's_buckling_A": 0.23, "outermost_non-metals'_heights_beyond_those_cations_A": {"N": [-0.59, -0.59, -0.52]}, "contacts_from_the_film_to_the_electrode": [{"pair": "Sc–Ta", "per_nm2": 25.3, "shortest_and_mean_A": [2.85, 3.72]}, {"pair": "Al–Ta", "per_nm2": 21.7, "shortest_and_mean_A": [3.06, 3.09]}], "Bader_charge_of_the_electrode's_nearer_half_e_per_nm2": -3.01, "outermost_non-metals'_mean_Bader_charges_e": {"N": -2.22}, "search": "PET-MAD relaxed 192 structures, and DFT tried 4. In J/m² over the chosen one they had 0.71, 0.00, 1.02, 0.89 in r²SCAN+rVV10, roughly, and -0.04, 0.00, 0.11, 0.17 on PET-MAD."}}, "r²SCAN+rVV10_structure": {"formula": "N36Sc8Al16Ta4Ti12", "cell_A": [[5.636, 0.0, 0.0], [-2.818, 4.905, 0.0], [-1.235, -2.451, 30.293]], "atoms_x_y_z_A": "Ti 1.73 3.26 -4.94; Ti -1.09 3.27 -4.94; Ti 3.13 0.81 -4.94; Ti 0.33 0.81 -4.93; N 4.54 1.63 -3.70; N 3.14 4.11 -3.69; N 0.31 4.07 -3.67; N 1.75 1.62 -3.66; Ti 4.53 0.00 -2.48; Ti 0.31 2.42 -2.47; Ti 3.16 2.51 -2.46; Ti -1.08 4.89 -2.41; N 1.70 3.10 -0.87; N 4.53 1.76 -0.83; N -0.87 4.89 -0.20; Al -0.05 3.22 -0.01; Al 2.78 1.64 -0.01; Sc 2.71 4.89 0.02; N 2.94 1.83 1.83; N 0.12 3.05 1.84; N 2.66 4.89 2.17; Sc -0.86 4.90 2.34; Al -0.95 1.68 2.53; Al 1.87 3.20 2.53; N 4.60 1.79 4.39; N 1.78 3.09 4.39; N -0.77 4.89 4.50; Sc 2.77 4.89 4.86; Al 0.01 3.22 5.00; Al 2.83 1.66 5.00; N 0.08 3.12 6.87; N 2.90 1.76 6.87; N 2.67 4.89 7.01; Sc -0.89 4.89 7.41; Al -0.95 1.66 7.47; Al 1.86 3.22 7.47; N 4.61 1.76 9.35; N 1.79 3.12 9.35; N -0.81 4.89 9.55; Sc 2.74 4.89 9.91; Al 0.01 3.21 9.96; Al 2.83 1.67 9.96; N 0.09 3.11 11.83; N 2.90 1.77 11.83; N 2.67 4.90 12.06; Sc -0.86 4.90 12.38; Al -0.96 1.68 12.46; Al 1.86 3.20 12.47; N 4.59 1.79 14.33; N 1.78 3.10 14.34; N -0.78 4.90 14.52; Sc 2.74 4.90 14.83; Al 0.01 3.21 14.97; Al 2.82 1.67 14.97; N 2.89 1.79 16.85; N 0.07 3.10 16.86; N 2.61 4.90 16.92; Sc -0.94 4.90 17.43; Al 1.86 3.25 17.44; Al 4.67 1.64 17.46; Ta 4.75 0.00 20.05; Ta 3.32 2.43 20.09; Ta 0.49 2.46 20.09; Ta -0.90 4.90 20.28; N 1.91 3.27 21.50; N 0.48 0.83 21.54; N 3.35 0.82 21.54; N -0.91 3.24 21.55; Ti -0.92 1.64 22.83; Ti 0.51 4.08 22.83; Ti -2.33 4.08 22.83; Ti 1.91 1.64 22.84; N 3.31 2.45 24.08; N -0.91 4.90 24.08; N 1.91 4.90 24.09; N 0.50 2.45 24.09"}}, "polarised_downwards": {"outcome": "It stays polar, with 106% of the bulk's polarisation across its middle.", "between_the_outermost_cation_planes_A": 17.46, "barriers_at_the_bottom_and_top_eV": {"HSE06's edges on r²SCAN+rVV10's line-up": {"for_electrons": [2.07, 1.06], "for_holes": [2.23, 3.24]}, "r²SCAN+rVV10": {"for_electrons": [1.73, 0.72], "for_holes": [1.66, 2.67]}, "PBEsol": {"for_electrons": [1.44, 0.52], "for_holes": [1.46, 2.38]}, "LDA": {"for_electrons": [1.39, 0.49], "for_holes": [1.46, 2.37]}, "RPBE": {"for_electrons": [1.56, 0.6], "for_holes": [1.49, 2.44]}, "TASK": {"for_electrons": [2.08, 1.01], "for_holes": [1.95, 3.02]}, "PBEsol_on_a_finer_k-mesh": {"for_electrons": [1.45, 0.55], "for_holes": [1.45, 2.35]}}, "upward_field_in_the_film_MV_per_cm": {"r²SCAN+rVV10": -5.8, "PBEsol": -5.3, "LDA": -5.2, "RPBE": -5.5, "TASK": -6.1}, "r²SCAN+rVV10_in_the_middle": {"upward_polarisation_of_its_structure_at_no_field_uC_per_cm2": -112.2, "upward_displacement_field_uC_per_cm2": -115.1, "strain_across_the_film_percent": 0.8}, "r²SCAN+rVV10_cation_planes_from_the_bottom": {"height_A": [0.0, 2.51, 5.0, 7.5, 10.0, 12.51, 14.99, 17.46], "cations'_offset_above_their_layer's_anions_A": [-0.56, -0.53, -0.54, -0.54, -0.54, -0.53, -0.52, -0.61], "that_offset_in_the_bulk_A": [-0.5, -0.5, -0.5, -0.5, -0.5, -0.5, -0.5, -0.5], "states_at_the_Fermi_level_per_eV_and_cation": [0.045, 0.011, 0.0014, 0.00029, 0.00015, 0.00097, 0.0084, 0.056], "cations'_mean_Bader_charge_e": [1.71, 2.22, 2.23, 2.23, 2.23, 2.23, 2.23, 2.16]}, "r²SCAN+rVV10_interfaces": {"bottom": {"outermost_cations_to_the_electrode's_first_plane_A": 2.58, "that_plane's_buckling_A": 0.28, "outermost_non-metals'_heights_beyond_those_cations_A": {"N": [-0.59, -0.59, -0.51]}, "contacts_from_the_film_to_the_electrode": [{"pair": "Sc–Ti", "per_nm2": 25.3, "shortest_and_mean_A": [2.79, 3.66]}, {"pair": "Al–Ti", "per_nm2": 21.7, "shortest_and_mean_A": [2.96, 2.99]}], "Bader_charge_of_the_electrode's_nearer_half_e_per_nm2": 0.31, "outermost_non-metals'_mean_Bader_charges_e": {"N": -2.23}, "search": "PET-MAD relaxed 192 structures, and DFT tried 4. In J/m² over the chosen one they had 0.00, 0.58, 0.59, 0.72 in r²SCAN+rVV10, roughly, and 0.00, 0.15, 0.19, 0.21 on PET-MAD."}, "top": {"outermost_cations_to_the_electrode's_first_plane_A": 2.52, "that_plane's_buckling_A": 0.13, "outermost_non-metals'_heights_beyond_those_cations_A": {"N": [0.16, 0.79, 0.88]}, "contacts_from_the_film_to_the_electrode": [{"pair": "N–Ta", "per_nm2": 25.3, "shortest_and_mean_A": [2.27, 2.35]}, {"pair": "Al–Ta", "per_nm2": 18.1, "shortest_and_mean_A": [2.69, 3.0]}, {"pair": "Sc–Ta", "per_nm2": 14.5, "shortest_and_mean_A": [2.77, 3.25]}], "Bader_charge_of_the_electrode's_nearer_half_e_per_nm2": 4.97, "outermost_non-metals'_mean_Bader_charges_e": {"N": -2.11}, "search": "PET-MAD relaxed 192 structures, and DFT tried 2. In J/m² over the chosen one they had 0.00, 0.17 in r²SCAN+rVV10, roughly, and 0.00, 0.27 on PET-MAD."}}, "r²SCAN+rVV10_structure": {"formula": "N36Sc8Al16Ti12Ta4", "cell_A": [[5.636, 0.0, 0.0], [-2.818, 4.905, 0.0], [1.603, 0.821, 30.375]], "atoms_x_y_z_A": "N 2.29 2.46 -6.34; N 0.88 0.01 -6.33; N -0.53 2.46 -6.33; N 3.70 0.00 -6.32; Ti 0.88 3.27 -5.08; Ti 2.28 0.83 -5.07; Ti 5.12 0.83 -5.07; Ti 3.70 3.28 -5.05; N -0.56 4.10 -3.81; N 3.71 1.66 -3.81; N 2.30 4.09 -3.81; N 0.88 1.64 -3.80; Ti 3.69 0.01 -2.76; Ti -0.50 2.49 -2.55; Ti 2.29 2.43 -2.54; Ti 0.83 0.02 -2.48; Al 3.76 3.26 -0.01; Al 0.94 1.66 -0.01; Sc 3.72 0.01 0.03; N 0.20 0.01 0.51; N 2.72 1.82 0.59; N -0.10 3.11 0.59; Al 2.79 1.70 2.47; Al -0.02 3.23 2.47; Sc 0.06 0.01 2.60; N 3.59 0.01 2.91; N -1.79 3.12 3.11; N 1.03 1.81 3.11; Al 3.76 3.23 4.98; Al 0.95 1.70 4.98; Sc 3.67 0.01 5.05; N 0.13 0.01 5.39; N 2.72 1.79 5.61; N -0.10 3.13 5.61; Al -0.02 3.23 7.48; Al 2.80 1.70 7.49; Sc 0.06 0.01 7.53; N 3.61 0.01 7.90; N -1.80 3.14 8.11; N 1.02 1.79 8.11; Al 3.76 3.24 9.98; Al 0.94 1.68 9.99; Sc 3.70 0.01 10.03; N 0.14 0.01 10.45; N 2.73 1.78 10.59; N -0.09 3.14 10.59; Al -0.02 3.25 12.45; Al 2.80 1.68 12.46; Sc 0.04 0.01 12.61; N 3.57 0.01 12.96; N 1.02 1.82 13.07; N 3.85 3.11 13.08; Al 0.94 1.71 14.92; Al 3.76 3.22 14.93; Sc 3.66 0.01 15.12; N 0.15 0.01 15.27; N 2.67 1.85 15.63; N -0.13 3.07 15.64; Sc 0.10 0.04 17.42; Al 2.87 1.69 17.47; Al 0.03 3.29 17.49; N 3.69 0.03 17.62; N -1.74 3.19 18.25; N 1.12 1.78 18.34; Ta 3.87 0.01 19.88; Ta 2.49 2.50 20.00; Ta -0.34 2.45 20.01; Ta -1.73 4.90 20.01; N -0.33 4.08 21.41; N 2.48 4.12 21.41; N 3.88 1.64 21.41; N 1.08 1.64 21.42; Ti 3.89 0.01 22.76; Ti 1.07 0.01 22.79; Ti 2.48 2.46 22.79; Ti -0.33 2.46 22.79"}}, "notes_on_the_results": {"doubts": ["With the film polarised downwards, the top electrode's plane 1, counted from the film, slid over the next by 1.6 Å, out of its crystal's stacking."]}, "run_times": ["r²SCAN+rVV10 relaxation of the film's bulk crystal in VASP (12 atoms): 1,844 s on 32 vCPUs (AMD EPYC).", "r²SCAN+rVV10, PBEsol, LDA, RPBE, TASK band edges of the film's bulk crystal in VASP (12 atoms): 82 s on 32 vCPUs (Intel Xeon).", "HSE06 band edges of the film's bulk crystal in VASP (12 atoms): 927 s on 32 vCPUs (AMD EPYC).", "r²SCAN+rVV10 Berry phases and PBEsol optical permittivity of the film's bulk crystal in VASP (12 atoms): 672 s on 32 vCPUs (AMD EPYC).", "r²SCAN+rVV10 relaxation of an electrode's bulk crystal in VASP (8 atoms): 752 s on 16 vCPUs (AMD EPYC).", "search for an interface's structure with the learned potential PET-MAD, 4 runs (52 atoms): 140 to 218 s each on 32 vCPUs (Intel Xeon).", "first relaxation of a capacitor with the learned potential PET-MAD, 13 runs (64 to 76 atoms): 14 to 22 s each on 8 vCPUs (AMD EPYC, Intel Xeon).", "r²SCAN+rVV10 relaxation of a capacitor in VASP, with steps from PET-MAD, 13 runs (64 to 76 atoms): 713 to 1,923 s each on 32 vCPUs (AMD EPYC, Intel Xeon).", "r²SCAN+rVV10 single point of a capacitor in VASP, with Bader charges by critic2, 3 runs (76 atoms): 509 to 730 s each on 32 vCPUs (AMD EPYC).", "PBEsol, LDA, RPBE single points of a capacitor in VASP, 3 runs (76 atoms): 489 to 565 s each on 32 vCPUs (AMD EPYC).", "PBEsol single point of a capacitor in VASP, 3 runs (76 atoms): 373 to 702 s each on 32 vCPUs (AMD EPYC).", "r²SCAN+rVV10 single point of a capacitor with spin in VASP, 3 runs (76 atoms): 1,182 to 1,890 s each on 32 vCPUs (AMD EPYC, Intel Xeon).", "TASK single point of a capacitor in VASP, 3 runs (76 atoms): 473 to 755 s each on 32 vCPUs (AMD EPYC, Intel Xeon).", "r²SCAN+rVV10 band edges and Berry phase of a crystal that repeats the film's middle in VASP, 3 runs (12 atoms): 100 to 106 s each on 32 vCPUs (AMD EPYC)."]}